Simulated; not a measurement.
{"formula": "KNbO3", "space_group": "Pm-3m", "property": "relaxed structure and ground state", "method": {"name": "LAK", "program": "VASP 6.6.1", "in_general": "The crystal is relaxed with density functional theory in VASP, a plane-wave PAW code, using LAK, a meta-GGA functional, with spin. DFT starts from a learned potential's guess (PET-MAD or PET-OMat) where that lies near the starting structure, and from the starting structure too where the guess goes far. A few collinear magnetic orders are tried wherever a moment survives, and the relaxation keeps the starting symmetry unless such an order lowers it. All this is at 0 K, for perfectly ordered crystals, without zero-point energy, spin–orbit coupling, a Hubbard U or long-range dispersion forces. VASP gives the energies, forces and stresses, and our own optimiser moves the atoms and the cell, with the stress corrected for the finite cutoff."}, "values": {"volume_Å3_per_atom": 12.98, "density_g_per_cm3": 4.61, "formation_energy_eV_per_atom": -2.824, "band_gap_eV": 2.01, "least_direct_gap_eV": 2.73, "magnetic_order": "none"}, "structure": {"cell": {"a": 4.019}, "sites": [["K", "1a", 0, 0, 0], ["Nb", "1b", 0.5, 0.5, 0.5], ["O", "3c", 0, 0.5, 0.5]], "relaxed_in": "LAK", "starting_structure": "a calculated one from the Materials Project", "before_relaxation": {"space_group": "Pm-3m", "cell": {"a": 4.09}, "sites": [["K", "1a", 0, 0, 0], ["Nb", "1b", 0.5, 0.5, 0.5], ["O", "3c", 0, 0.5, 0.5]]}}, "measured": ["Measured at an unlisted temperature, in space group Amm2: a = 3.971 Å, b = 5.697 Å and c = 5.720 Å (Katz and Megaw, Acta Crystallographica, 1967; COD 2310011). The relaxed volume is 0.3% larger. The relaxed crystal is more symmetric than the measured one: its cell's shape differs by strains of up to 1.1%, and its atoms are displaced by up to 0.12 Å."], "notes_on_the_results": {"notes": ["Relaxed KNbO₃: space group Pm-3m, 5 atoms in the primitive cell, 12.98 Å³ per atom, 4.61 g/cm³", "Neighbours: K has 12 O at 2.84 Å [KO₁₂ cuboctahedron]. Nb has 6 O at 2.01 Å [NbO₆ octahedron]. O has 2 Nb at 2.01 Å (180° apart) and 4 K at 2.84 Å. The shortest K–Nb distance is 3.48 Å.", "Formation energy: −2.824 eV per atom, from bcc K (space group Im-3m), bcc Nb (space group Im-3m) and O₂ molecules.", "Magnetism: no moments survive from a start with parallel spins.", "Band gap (LAK): 2.01 eV, indirect, from R to Γ. The least direct gap is 2.73 eV, at Γ."]}, "run_times": {"this_calculation": ["The learned potential PET-MAD, first guess at the structure, which DFT may not use (5 atoms): 11 s on 4 vCPUs (AMD EPYC).", "VASP, LAK single point, 2 runs (5 atoms): 33 s (5×5×5 k-mesh, spin-polarised, light settings) and 51 s (500 k-points) on 4 vCPUs (Intel Xeon).", "The learned potential PET-OMat, finite-difference Hessian to precondition DFT's relaxation (5 atoms): 11 s on 4 vCPUs (AMD EPYC).", "VASP, LAK relaxation (5 atoms, 5×5×5 k-mesh, 3 steps): 69 s on 4 vCPUs (Intel Xeon).", "VASP, LAK single point with band energies (5 atoms, 128 k-points, bands at 49 k-points): 1.8 min on 4 vCPUs (Intel Xeon).", "Together these used 19 vCPU-minutes."]}}